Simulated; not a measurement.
{"formula": "LaIrGe", "space_group": "P2_13", "property": "electric field gradients and quadrupole couplings", "method": {"name": "r²SCAN", "program": "dft", "known_error": "These runs use's own PAW data, which differ from the ground state's."}, "notes": ["The gradients are for atoms at rest. Vzz is the tensor's principal value of largest size. A coupling is the size of eQVzz/h, for the isotope's tabulated quadrupole moment Q (Stone, IAEA, INDC(NDS)-0833, 2021).", "Spin–orbit coupling is left out, which can move the gradients at and beside Ir. In our tests it moved some heavy elements' by next to nothing, and Bi's in Bi₂Se₃ by over half."], "caution": "Some of these results are doubtful; see the notes after them.", "structure": {"cell": {"a": 6.508}, "sites": [["La", "4a", 0.1154, 0.1154, 0.1154], ["Ir", "4a", 0.8139, 0.8139, 0.8139], ["Ge", "4a", 0.4107, 0.4107, 0.4107]], "relaxed_in": "r²SCAN", "starting_structure": "a calculated one from the Alexandria database"}, "values": {"sites": {"La": {"Vzz_1e21_V_per_m2": 4.64, "asymmetry": 0.0, "isotope": "139La", "quadrupole_coupling_size_MHz": 23.1, "highest_NQR_line_MHz": 4.95}, "Ir": {"Vzz_1e21_V_per_m2": 30.7, "asymmetry": 0.0, "Vzz_axis": "along ⟨111⟩", "isotope": "191Ir", "quadrupole_coupling_size_MHz": 606, "highest_NQR_line_MHz": 303}, "Ge": {"Vzz_1e21_V_per_m2": 11.6, "asymmetry": 0.0, "isotope": "73Ge", "quadrupole_coupling_size_MHz": 54.8, "highest_NQR_line_MHz": 9.13}}}, "ground_state": {"method": "r²SCAN", "program": "dft", "energy_above_hull_meV_per_atom": 0, "magnetic_order": "none"}, "notes_on_the_results": {"notes": ["Among the atoms of Ir, Vzz lies along 4 different directions.", "By Löwdin's projections in the DFT code, Ir's d orbitals hold 8.13 electrons, and dxy + dx²−y² − (dxz + dyz)/2 − dz² is −0.22, with z along the axis of Vzz. These counts move charge from anions to cations, so they compare only between sites with like neighbours, and to about 0.03 electron. A positive imbalance makes Vzz more positive, but uneven p orbitals, which aren't counted, often outweigh it.", "The gradient at Ir is less sure than the known error says.", "At La and Ge, a coarser mesh of k-points may change the gradient by up to a quarter, or by 0.04 × 10²¹ V/m² where it is small."]}, "run_times": {"this_property": ["r²SCAN single point with electric field gradients (12 atoms, 686 k-points): 56 s on 4 vCPUs (Intel Xeon).", "r²SCAN single point with electric field gradients on a coarser k-mesh as a check (12 atoms, 432 k-points): 59 s on 4 vCPUs (Intel Xeon).", "r²SCAN single point (12 atoms, 432 k-points): 60 s on 4 vCPUs (Intel Xeon).", "Together these used 12 vCPU-minutes."]}}